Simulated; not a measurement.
{"formula": "La3SbO7", "space_group": "P-1", "property": "spin–orbit splittings at the band edges", "method": {"name": "r²SCAN with spin–orbit coupling", "program": "dft", "known_error": "In our tests on 11 semiconductors with no atom heavier than tellurium, r²SCAN's split-off energies were typically 5% under the measured ones (in Carrier and Wei, arXiv:cond-mat/0403409), while its gaps are usually too narrow, and its spin splittings have had only one test against measurement (Sakano et al., arXiv:1205.3005)."}, "notes": ["The bands, and so the gap, were made self-consistent with spin–orbit coupling, with no atom moved.", "The crystal has an inversion, which with time reversal keeps every level twofold, so no band's spins are split.", "Coordinates of k are in the reciprocal axes of the conventional cell.", "The remaining notes are on the crystal's structure and ground state.", "The gap in r²SCAN is typically 20 to 30% too narrow, by our tests."], "values": {"r²SCAN_gap_without_the_coupling_eV": 3.81, "r²SCAN_gap_with_the_coupling_eV": 3.81, "valence_top_at": "zone-boundary point k = (0.5, 0, 0)", "conduction_bottom_at": "Γ", "valence_spin_splitting_meV": 0, "valence_spin_splitting_coefficient_α_eV_Å": 0, "conduction_spin_splitting_meV": 0, "conduction_spin_splitting_coefficient_α_eV_Å": 0}, "structure": {"cell": {"a": 6.716, "b": 6.735, "c": 7.866, "alpha": 73.1, "beta": 89.93, "gamma": 82.54}, "sites": [["La", "2i", 0.2527, 0.484, 0.3815], ["La", "2i", 0.2583, 0.4741, 0.8801], ["La", "2i", 0.4622, 0.9958, 0.2522], ["Sb", "1a", 0, 0, 0], ["Sb", "1b", 0, 0, 0.5], ["O", "2i", 0.0738, 0.6861, 0.602], ["O", "2i", 0.0756, 0.6904, 0.0525], ["O", "2i", 0.0799, 0.9506, 0.263], ["O", "2i", 0.2775, 0.0616, 0.5136], ["O", "2i", 0.2793, 0.0614, 0.9566], ["O", "2i", 0.4346, 0.3594, 0.1646], ["O", "2i", 0.4469, 0.3659, 0.6551]], "relaxed_in": "r²SCAN", "starting_structure": "a guess, made by putting other elements into another crystal's structure, and relaxing or resizing it with learned potentials"}, "ground_state": {"method": "r²SCAN", "program": "dft", "energy_above_hull_meV_per_atom": 16, "magnetic_order": "none"}, "notes_on_the_results": {"notes": ["Without the coupling, neither edge is a threefold level that lies clear of the other bands, so no split-off energy is given.", "The remaining notes are on the crystal's structure and ground state.", "The crystal lies 16 meV per atom above another structure of this formula, one from the Materials Project in space group Cmcm."]}, "run_times": {"this_property": ["r²SCAN+SOC single point with band energies (22 atoms, 36 k-points, with a search for the band edges over many further k-points): 29 s on 16 vCPUs (AMD EPYC)."]}}